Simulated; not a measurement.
{"formula": "La2Ru3", "space_group": "Cmce", "property": "band gap", "method": {"name": "HSE06, without phonons or spin–orbit coupling", "program": "dft", "known_error": "In our tests HSE06 closed several narrow gaps, of up to 0.3 eV, and an optical one of 0.75 eV. A zero can also be false where the real crystal has a lower symmetry."}, "values": {"band_gap_eV": 0.0}, "structure": {"cell": {"a": 6.045, "b": 9.861, "c": 7.37}, "sites": [["La", "8f", 0, 0.1666, 0.4081], ["Ru", "4a", 0, 0, 0], ["Ru", "8e", 0.25, 0.4347, 0.25]], "relaxed_in": "r²SCAN", "starting_structure": "a calculated one from the Alexandria database"}, "ground_state": {"method": "r²SCAN", "program": "dft", "energy_above_hull_meV_per_atom": 12, "band_gap_eV": 0.0, "magnetic_order": "none"}, "run_times": {"this_property": ["HSE06 single point with band energies (10 atoms, 90 k-points, bands at 13 k-points): 40 s on 16 vCPUs (AMD EPYC)."]}}